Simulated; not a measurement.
{"formula": "YAgZn17", "space_group": "R3m", "property": "plasma frequency and Fermi velocity", "method": {"name": "r²SCAN", "program": "The DFT code and BoltzTraP2 26.3.1", "known_error": "In our tests on 28 metals, its plasma frequencies missed the measured ones by 13% in the median and were mostly too high, most of all in the magnets Fe and FeSn, at 1.7 and 2.6 times the measured."}, "notes": ["BoltzTraP2 interpolated the bands from 1572 irreducible k-points. The sums over the Fermi surface are at 300 K, without spin–orbit coupling. The plasma frequency is Drude's, unscreened. All electrons are taken to have one mean free path λ, which isn't calculated. Correlations that make electrons heavier are left out."], "values": {"plasma_frequency_eV": 3.93, "rms_fermi_velocity_1e5_m_per_s": 6.08, "resistivity_times_mean_free_path_1e-16_ohm_m2": 21.1, "lowest_plasma_frequency_eV": 3.68, "highest_plasma_frequency_eV": 4.38, "resistivity_times_mean_free_path_along_best_axis_1e-16_ohm_m2": 16.8, "resistivity_times_mean_free_path_along_worst_axis_1e-16_ohm_m2": 24.2}, "structure": {"cell": {"a": 8.795, "c": 13.113}, "sites": [["Y", "3a", 0, 0, 0.0002], ["Ag", "3a", 0, 0, 0.2536], ["Zn", "3a", 0, 0, 0.565], ["Zn", "3a", 0, 0, 0.763], ["Zn", "9b", 0.1655, 0.8345, 0.1523], ["Zn", "9b", 0.168, 0.832, 0.8416], ["Zn", "9b", 0.1695, 0.8305, 0.5047], ["Zn", "18c", 0.03, 0.3528, 0.3333]], "relaxed_in": "r²SCAN", "starting_structure": "a calculated one from the Alexandria database"}, "ground_state": {"method": "r²SCAN", "program": "dft", "energy_above_hull_meV_per_atom": 34, "magnetic_order": "none"}, "notes_on_the_results": {"notes": ["The plasma frequency is 3.68 eV in the ab plane and 4.38 along c, with a root mean square of 3.93. On their own k-mesh, these sums have 0.25 states per eV and atom at the Fermi level.", "The resistivity times λ is 24.2 × 10⁻¹⁶ Ω m² in the ab plane and 16.8 along c, with a harmonic mean of 21.1."]}, "run_times": {"this_property": ["r²SCAN single point with band energies, 9 runs (19 atoms, 175 k-points): from 15 s (bands at 44 k-points) to 3.5 min (bands at 1,572 k-points) on 16 vCPUs, summing to 16 min.", "BoltzTraP2, band interpolation and Boltzmann transport, 5 runs (19 atoms, 5 bands): from 4 s (44 irreducible k-points) to 22 s (1,572 irreducible k-points) on 4 vCPUs, summing to 42 s.", "Together these used 4.2 vCPU-hours."]}}